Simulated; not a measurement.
{"formula": "FrPbCl3", "space_group": "P4/mbm", "property": "electric field gradients and quadrupole couplings", "method": {"name": "r²SCAN+rVV10", "program": "dft", "known_error": "In our tests on 74 crystals, 83 quadrupole couplings of various elements lay typically 10% from the measured ones, and within 25% four times in five, though small ones can be far off."}, "notes": ["The gradients are for atoms at rest. Vzz is the tensor's principal value of largest size. A coupling is the size of eQVzz/h, for the isotope's tabulated quadrupole moment Q (Stone, IAEA, INDC(NDS)-0833, 2021). A site's number counts its element's sites in the structure's order.", "Spin–orbit coupling is left out, which can move the gradients at and beside Pb. In our tests it moved some heavy elements' by next to nothing, and Bi's in Bi₂Se₃ by over half.", "We haven't compared a gradient at Fr and Pb with measurement, so the known error doesn't cover it.", "The remaining notes are on the crystal's structure and ground state.", "Nearly all the compounds of Fr from which the hull is built are copies of like elements' compounds, so a missing competing phase is likelier than usual.", "Without spin–orbit coupling, the gap in r²SCAN+rVV10 of a halide of Tl or Pb is typically about 10% too narrow.", "With spin–orbit coupling a gap in r²SCAN+rVV10 is usually too narrow, so it needn't be nearer the real one than the gap without."], "values": {"sites": {"Fr": {"Vzz_1e21_V_per_m2": 13.3, "asymmetry": 0.3}, "Pb": {"Vzz_1e21_V_per_m2": 1.98, "asymmetry": 0.0}, "Cl1": {"Vzz_1e21_V_per_m2": 8.12, "asymmetry": 0.0, "Vzz_axis": "along c (towards a neighbouring Pb)", "isotope": "35Cl", "quadrupole_coupling_size_MHz": 16.0, "highest_NQR_line_MHz": 8.02}, "Cl2": {"Vzz_1e21_V_per_m2": 7.9, "asymmetry": 0.0, "Vzz_axis": "at right angles to c (towards a neighbouring Pb)", "isotope": "35Cl", "quadrupole_coupling_size_MHz": 15.6, "highest_NQR_line_MHz": 7.81}}}, "structure": {"cell": {"a": 7.863, "c": 5.714}, "sites": [["Fr", "2c", 0, 0.5, 0.5], ["Pb", "2a", 0, 0, 0], ["Cl", "2b", 0, 0, 0.5], ["Cl", "4g", 0.1997, 0.6997, 0]], "relaxed_in": "r²SCAN+rVV10", "starting_structure": "a guess, made by putting other elements into another crystal's structure, with its cell estimated from like compounds, by learned potentials and a fit to DFT's volumes"}, "ground_state": {"method": "r²SCAN+rVV10", "program": "dft", "energy_above_hull_meV_per_atom": 2, "magnetic_order": "none"}, "notes_on_the_results": {"notes": ["By Löwdin's projections, Cl1's p orbital along the axis of Vzz holds 1.72 electrons, and the two across it 1.93 each on average; Cl2's p orbital along the axis of Vzz holds 1.72 electrons, and the two across it 1.93 each on average. These counts move charge from anions to cations, so they compare only between sites with like neighbours, and to about 0.03 electron. In our tests such counts followed large changes of a gradient, but not always those of about 10%."]}, "run_times": {"this_property": ["r²SCAN+rVV10 single point with electric field gradients (10 atoms, 175 k-points): 25 s on 4 vCPUs (Intel Xeon).", "r²SCAN+rVV10 single point (10 atoms, 175 k-points): 45 s on 4 vCPUs (Intel Xeon).", "Together these used 4.7 vCPU-minutes."]}}